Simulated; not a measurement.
{"formula": "EuGa2Se4", "space_group": "Fddd", "property": "relaxed structure and ground state", "method": {"name": "r²SCAN+D4", "program": "dft", "in_general": "The crystal is relaxed with density functional theory in a plane-wave PAW code, using r²SCAN+D4, with spin. That is r²SCAN, a meta-GGA functional, with the D4 correction for dispersion forces. DFT starts from a learned potential's guess (PET-MAD or PET-OMat) where that lies near the starting structure, and from the starting structure too where the guess goes far. A few collinear magnetic orders are tried wherever a moment survives, and the relaxation keeps the starting symmetry unless such an order lowers it. All this is at 0 K, for perfectly ordered crystals, without zero-point energy, spin–orbit coupling or a Hubbard U. D4 adds an attraction between pairs of atoms, whose strength goes by their elements, their numbers of neighbours and their estimated charges, and a term for triples. For many elements the pairs' strength can change abruptly with the number of neighbours, which put steps of up to 40 meV per atom in the energies of their measured crystals as we scaled the cells. Such steps turned up with Be, Na, Mg, K, Ca, Cr, Mn, Fe, Co, Ni, Rb, Sr, Tc, Ru, Pd, In, Sn, Cs, Ba, Eu, Re, Os, Tl and Pb, though seldom with some of them. Smaller ones, of up to about 7 meV per atom, also turned up with some of the other elements, most often Mo and W.", "caveats": ["r²SCAN can make the volume of a compound of divalent Eu 5% too small. It also binds trivalent Eu too weakly, by about 0.6 eV for each Eu atom beyond its usual error, in our test against measurement."]}, "notes": ["r²SCAN can make the volume of a compound of divalent Eu 5% too small. It also binds trivalent Eu too weakly, by about 0.6 eV for each Eu atom beyond its usual error, in our test against measurement.", "The dispersion term of r²SCAN+D4 can change abruptly with an atom's number of neighbours. As we scaled measured crystals' cells, this put steps of up to 4 meV per atom in the energies of some with Eu. We didn't check this crystal or its elements' references for such a step. One could make its cell and energy wrong."], "caution": "Some of these results are doubtful; see the notes after them.", "structure": {"origin_choice": 2, "cell": {"a": 12.768, "b": 21.257, "c": 21.477}, "sites": [["Eu", "8a", 0.125, 0.125, 0.125], ["Eu", "8b", 0.125, 0.125, 0.625], ["Eu", "16g", 0.125, 0.125, 0.3731], ["Ga", "32h", 0.0842, 0.3044, 0.2497], ["Ga", "32h", 0.1233, 0.2611, 0.7506], ["Se", "32h", 0.0013, 0.2501, 0.3358], ["Se", "32h", 0.0014, 0.2503, 0.6646], ["Se", "32h", 0.0001, 0.3431, 0.4988], ["Se", "32h", 0.0151, 0.0818, 0.7512]], "relaxed_in": "r²SCAN+D4", "starting_structure": "a measured one from the Crystallography Open Database", "before_relaxation": {"space_group": "Fddd", "origin_choice": 2, "cell": {"a": 12.736, "b": 21.336, "c": 21.579}, "sites": [["Eu", "8a", 0.125, 0.125, 0.125], ["Eu", "8b", 0.125, 0.125, 0.625], ["Eu", "16g", 0.125, 0.125, 0.3731], ["Ga", "32h", 0.0842, 0.3044, 0.2498], ["Ga", "32h", 0.1233, 0.2614, 0.7506], ["Se", "32h", 0.0012, 0.2502, 0.3352], ["Se", "32h", 0.0014, 0.2502, 0.665], ["Se", "32h", 0.0008, 0.3432, 0.4986], ["Se", "32h", 0.0148, 0.0813, 0.751]]}}, "values": {"volume_Å3_per_atom": 26.02, "density_g_per_cm3": 5.54, "formation_energy_eV_per_atom": -1.21, "band_gap_eV": 0.34, "least_direct_gap_eV": 0.34, "magnetic_order": "ferrimagnetic", "net_spin_moment_μB_per_formula_unit": 0.0, "largest_atomic_spin_moment_μB": 6.9}, "measured": ["Measured at an unlisted temperature: a = 12.736 Å, b = 21.336 Å and c = 21.579 Å (Revue de Chimie Minerale 18, 277, 1981; COD 1537039). The relaxed volume is 0.6% smaller. In the measured cell, the relaxed fractional coordinates put every atom within 0.02 Å of its measured place."], "notes_on_the_results": {"notes": ["Relaxed EuGa₂Se₄: space group Fddd, 56 atoms in the primitive cell, 26.02 Å³ per atom, 5.54 g/cm³", "Neighbours: Eu1, Eu2 and Eu3 have 8 Se at 3.18 to 3.23 Å. Ga1 and Ga2 have 4 Se at 2.38 to 2.43 Å [GaSe₄, with angles of 98 to 123°]. Se1 and Se2 have 2 Ga at 2.42 to 2.43 Å (81 to 82° apart) and 2 Eu at 3.19 to 3.23 Å. Se3 and Se4 have 2 Ga at 2.38 to 2.43 Å (111 to 112° apart) and 2 Eu at 3.18 to 3.19 Å. The shortest Ga–Ga distance is 3.16 Å and Eu–Ga 3.95 Å.", "Formation energy: −1.210 eV per atom, from distorted bcc Eu (space group Cmme, antiferromagnetic in r²SCAN+D4), α-Ga (space group Cmce) and trigonal Se (space group P3_121).", "Magnetism: undecided, since the lowest states are too close to rank with confidence. One has a net moment of 1.8 μB per formula unit, and the results here are for another, which is ferrimagnetic, with no net moment. Its opposed Eu moments are equal, as in an antiferromagnet, and it counts as ferrimagnetic only because no symmetry relates their sites. Spins are opposed in all of the Eu1–Eu3 pairs at 5.33 Å and in all of the Eu2–Eu3 pairs at 5.41 Å. The pairs that Se bridges at over 140° are Eu–Se–Eu at 6.20 Å (149 to 150°), all opposed. The moments within atomic spheres, whose radii are about 0.4 of each atom's shortest bond and so grow with it, are Eu1 6.90, Eu2 6.90, Eu3 −6.90 μB.", "This is the lowest state found from 46 collinear starts. On the structure relaxed from parallel spins, rougher runs with fewer k-points give the states these energies in meV per Eu, by the share of pairs that are opposed: this order (all of Eu1–Eu3 at 5.33 Å, all of Eu2–Eu3 at 5.41 Å, all of Eu1–Eu3 at 6.20 Å and all of Eu2–Eu3 at 6.20 Å), −0.5; all of Eu1–Eu3 at 5.33 Å, half of Eu2–Eu3 at 5.41 Å, all of Eu1–Eu3 at 6.20 Å and half of Eu2–Eu3 at 6.20 Å, −0.4; 3/4 of Eu1–Eu3 at 5.33 Å, 3/4 of Eu2–Eu3 at 5.41 Å, 3/4 of Eu1–Eu3 at 6.20 Å and 3/4 of Eu2–Eu3 at 6.20 Å, −0.4; parallel, 0. With the full k-points, and relaxed only where that promised a gain, this state lies 0.5 meV per Eu below parallel spins. Relaxing this order promised next to no gain, so its structure is the one to which the parallel start relaxed. In the rougher runs, an opposed order at 0.0 meV per Eu has a gap in r²SCAN+D4 that is 0.09 eV wider than parallel spins'. The list leaves out further states, from −0.4 up.", "Band gap (r²SCAN+D4): 0.34 eV, direct, at Γ. Both edges belong to the spin of the negative moments. But r²SCAN puts europium's filled 4f states too high, so the real gap may be much wider."], "on_the_method": {"caveats": ["Band gap (r²SCAN+D4): 0.34 eV, direct, at Γ. Both edges belong to the spin of the negative moments. But r²SCAN puts europium's filled 4f states too high, so the real gap may be much wider."]}}, "run_times": {"this_calculation": ["The learned potential PET-OMat, first guess at the structure, which DFT may not use (56 atoms): 11 s on 4 vCPUs (AMD EPYC).", "r²SCAN+D4 single point, 51 runs (spin-polarised): from 26 s (56 atoms, 2×2×2 k-mesh, light settings) to 4.8 min (112 atoms, 4 k-points, light settings) on 16 vCPUs, summing to 67 min.", "r²SCAN+D4 relaxation (56 atoms, 16 k-points, spin-polarised, 5 steps): 95 s on 16 vCPUs (AMD EPYC).", "r²SCAN+D4 single point with band energies, 3 runs (56 atoms, 3×3×3 k-mesh, spin-polarised): from 2.7 min (bands at 12 k-points) to 6.7 min (bands at 48 k-points) on 16 vCPUs (Intel Xeon), summing to 13 min.", "Together these used 22 vCPU-hours."]}}